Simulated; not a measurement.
{"formula": "Mg5Au6Ga", "space_group": "Immm", "property": "relaxed structure and formation energy", "method": {"name": "r²SCAN", "program": "dft", "known_error": "On alloys and other crystals with few anions or none in our tests, it missed measured formation enthalpies by 0.05 eV per atom and volumes by 1.5% on average. Its competing phases and elements may have used any of our builds. Put on one zero, their energies agreed within 0.13 meV per atom in nine of ten, but about one magnetic run in fifty ended in another state."}, "notes": ["A learned potential took the relaxation's first steps, and DFT finished it. No distortion of lower symmetry was looked for, except any that an order of spins or orbitals brings, so the crystal may be unstable against one.", "The values with spin–orbit coupling rest on a further run, with no atom moved. All the others leave it out.", "The hull is built from a list of measured and predicted phases of these elements, in the same method. Most of those were relaxed by a learned potential and then loosely by DFT, which in a few left the potential's cell as it was.", "In our tests the cohesive energies of 22 transition metals missed by 0.4 eV per atom on average, and a compound carries its elements' errors in proportion.", "The states at the Fermi level are averaged over about 0.1 eV.", "A label such as Mg1 counts that element's sites, in the structure's order.", "The formation energy is relative to hcp Mg, fcc Au and α-Ga.", "Our list of phases has no other structure of this formula, so none was compared."], "structure": {"cell": {"a": 4.569, "b": 6.642, "c": 13.703}, "sites": [["Mg", "2a", 0, 0, 0], ["Mg", "4i", 0, 0, 0.3279], ["Mg", "4j", 0.5, 0, 0.1647], ["Au", "4h", 0, 0.2413, 0.5], ["Au", "8l", 0, 0.2561, 0.1637], ["Ga", "2d", 0.5, 0, 0.5]], "relaxed_in": "r²SCAN", "before_relaxation": {"source": "a calculated one from the Alexandria database", "space_group": "Immm", "cell": {"a": 4.668, "b": 6.635, "c": 13.884}, "sites": [["Mg", "2a", 0, 0, 0], ["Mg", "4i", 0, 0, 0.3286], ["Mg", "4j", 0.5, 0, 0.165], ["Au", "4h", 0, 0.2436, 0.5], ["Au", "8l", 0, 0.2552, 0.1651], ["Ga", "2d", 0.5, 0, 0.5]]}}, "values": {"formation_energy_eV_per_atom": -0.534, "energy_above_hull_meV_per_atom": 19, "cohesive_energy_eV_per_atom": 3.19, "band_gap_eV": 0.0, "states_at_fermi_level_per_eV_per_atom": 0.26, "unenhanced_sommerfeld_coefficient_mJ_per_K2_per_mol_of_atoms": 0.6, "density_g_per_cm3": 10.96, "volume_Å3_per_atom": 17.33, "magnetic_order": "none", "formation_energy_with_spin_orbit_eV_per_atom": -0.541, "band_gap_with_spin_orbit_eV": 0.0, "states_at_fermi_level_with_spin_orbit_per_eV_per_atom": 0.26, "dimensions_of_bonding": 3, "is_polar": false, "nearest_neighbours_Å": {"Au–Ga": 2.77, "Mg–Au": 2.8}, "neighbours": {"Mg1": "8 Au (4 at 2.82 and 4 at 2.86 Å) and 4 Mg at 3.21 Å", "Mg2": "8 Au (4 at 2.80, 2 at 2.82 and 2 at 2.85 Å), 4 Mg (2 at 3.20 and 2 at 3.32 Å) and 2 Ga at 3.28 Å", "Mg3": "8 Au (2 at 2.84, 4 at 2.85 and 2 at 2.86 Å) and 6 Mg (2 at 3.20, 2 at 3.21 and 2 at 3.32 Å)", "Au1": "2 Ga at 2.79 Å, 6 Mg (2 at 2.84, 2 at 2.85 and 2 at 2.86 Å) and 5 Au (4 at 3.20 and 1 at 3.21 Å)", "Au2": "1 Ga at 2.77 Å, 7 Mg at 2.80 to 2.86 Å and 5 Au (2 at 3.20, 1 at 3.24 and 2 at 3.29 Å)", "Ga": "8 Au (4 at 2.77 and 4 at 2.79 Å) and 6 Mg (4 at 3.28 and 2 at 3.32 Å)"}, "lowest_mixture_of_other_formulas": [{"formula": "MgAu", "space_group": "Pm-3m", "share_of_atoms": 0.667, "formation_energy_eV_per_atom": -0.61, "structure_is_from": "the Materials Project"}, {"formula": "MgAu2Ga", "space_group": "P6_3/mmc", "share_of_atoms": 0.333, "formation_energy_eV_per_atom": -0.438, "structure_is_from": "the Materials Project"}], "energy_above_that_mixture_meV_per_atom": 19}, "notes_on_the_results": {"notes": ["The relaxed crystal is itself among the listed phases, one from Alexandria.", "No lower state came from starting with parallel spins."]}, "run_times": {"relaxation_and_ground_state": ["The learned potential PET-MAD, first guess at the structure, which DFT may not use (12 atoms): 15 s on 4 vCPUs (AMD EPYC).", "r²SCAN single point, 4 runs (12 atoms): from 13 s (160 k-points, light settings) to 21 s (160 k-points, spin-polarised, light settings) on 4 vCPUs (AMD EPYC), summing to 69 s.", "r²SCAN single point (12 atoms, 432 k-points): 12 s on 16 vCPUs (AMD EPYC).", "r²SCAN relaxation, 2 runs (12 atoms, 6 steps): 11 s (200 k-points) and 21 s (432 k-points) on 16 vCPUs (AMD EPYC).", "r²SCAN single point with band energies (12 atoms, 192 k-points, bands at 175 k-points): 15 s on 16 vCPUs (AMD EPYC).", "r²SCAN single point with density of states (12 atoms, 135 k-points, 1,080-point k-mesh for the density of states): 12 s on 16 vCPUs (AMD EPYC).", "r²SCAN+SOC single point with density of states (12 atoms, 135 k-points, 1,080-point k-mesh for the density of states): 48 s on 16 vCPUs (AMD EPYC).", "Together these used 37 vCPU-minutes."]}}